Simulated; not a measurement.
{"formula": "C12H16ClN3O2S", "space_group": "P-1", "property": "effective masses", "method": {"name": "r²SCAN+rVV10 without spin–orbit coupling or phonons, as the bare bands' conductivity masses, averaged over each edge's carriers at 300 K", "program": "The DFT code and BoltzTraP2 26.3.1", "known_error": "We have no test on crystals of molecules or on bands as narrow as its electrons', whose masses depend strongly on the functional, and whose real carriers often hop as small polarons."}, "notes": ["A carrier's mass is the harmonic mean over directions.", "The distance to the next band is the least at one k-point, among the states within 0.1 eV of the edge.", "Values are capped at 50 mₑ. A heavier mass is only rough, and the interpolation's noise can make it far too light.", "Coordinates of k are in the reciprocal axes of the conventional cell.", "The remaining notes are on the crystal's structure and ground state.", "In a crystal of molecules, the gap in r²SCAN+rVV10 was typically 35 to 45% narrower than by G₀W₀ in our tests."], "values": {"electron_mass_mₑ": 3.5, "electron_masses_by_direction_mₑ": {"at 5° from c": 1.6, "at 4° from a": 4.9, "normal to the ac plane": "over 50"}, "electron_density_of_states_mass_mₑ": 4.7, "effective_density_of_conduction_states_at_300_K_per_cm3": 2.6e+20, "conduction_bottom_at": "Γ", "distance_to_the_next_conduction_band_eV": 0.08, "hole_mass_mₑ": 2.9, "hole_masses_by_direction_mₑ": {"at 20° from the normal to the ab plane": 1.3, "at 24° from [1−10]": 4.8, "at 17° from the normal to the bc plane": 12}, "hole_density_of_states_mass_mₑ": 3.4, "effective_density_of_valence_states_at_300_K_per_cm3": 1.6e+20, "valence_top_at": "zone-boundary point k = (0, 0.5, 0)", "distance_to_the_next_valence_band_eV": 0.08}, "structure": {"cell": {"a": 6.827, "b": 7.334, "c": 14.477, "alpha": 94.85, "beta": 91.39, "gamma": 114.36}, "sites": [["C", "2i", 0.0148, 0.0204, 0.2777], ["C", "2i", 0.0464, 0.9332, 0.6356], ["C", "2i", 0.0856, 0.915, 0.1227], ["C", "2i", 0.1102, 0.2997, 0.0143], ["C", "2i", 0.1141, 0.1913, 0.4306], ["C", "2i", 0.1928, 0.5682, 0.2496], ["C", "2i", 0.2328, 0.0944, 0.256], ["C", "2i", 0.2668, 0.5267, 0.1554], ["C", "2i", 0.2959, 0.7571, 0.4092], ["C", "2i", 0.3304, 0.2677, 0.4107], ["C", "2i", 0.3769, 0.7136, 0.3165], ["C", "2i", 0.3895, 0.2209, 0.3241], ["H", "2i", 0.0695, 0.6328, 0.8905], ["H", "2i", 0.0715, 0.2296, 0.4988], ["H", "2i", 0.0728, 0.6301, 0.2408], ["H", "2i", 0.1115, 0.4262, 0.28], ["H", "2i", 0.2141, 0.9914, 0.62], ["H", "2i", 0.1841, 0.8268, 0.3993], ["H", "2i", 0.2238, 0.8405, 0.0091], ["H", "2i", 0.2107, 0.6183, 0.4414], ["H", "2i", 0.3488, 0.6676, 0.1239], ["H", "2i", 0.3838, 0.4613, 0.162], ["H", "2i", 0.4273, 0.8592, 0.4581], ["H", "2i", 0.455, 0.3629, 0.4627], ["H", "2i", 0.4537, 0.6798, 0.9636], ["H", "2i", 0.4601, 0.8541, 0.285], ["H", "2i", 0.4858, 0.8379, 0.8958], ["H", "2i", 0.4952, 0.6505, 0.3269], ["O", "2i", 0.2866, 0.3255, 0.9846], ["O", "2i", 0.38, 0.7532, 0.9363], ["N", "2i", 0.083, 0.3871, 0.0952], ["N", "2i", 0.0803, 0.8282, 0.0358], ["N", "2i", 0.2688, 0.0324, 0.1685], ["S", "2i", 0.1489, 0.1279, 0.8185], ["Cl", "2i", 0.3411, 0.6786, 0.6995]], "relaxed_in": "r²SCAN+rVV10", "starting_structure": "a measured one from the Crystallography Open Database"}, "ground_state": {"method": "r²SCAN+rVV10", "program": "dft", "energy_above_hull_meV_per_atom": 173, "magnetic_order": "none"}, "notes_on_the_results": {"notes": ["Electrons, whose edge lies at Γ: 1.56 mₑ at 5° from c, 4.87 at 4° from a and 57 normal to the ac plane, with a harmonic mean of 3.48. Their density-of-states mass, with all bands and valleys, is 4.71 mₑ. At the edge's own wavevector, the next band lies 0.31 eV higher. Among the states within 0.1 eV of the edge, that vertical distance falls to about 0.08 eV.", "The remaining notes are on the crystal's structure and ground state.", "Its volume ends 8% smaller than in the measured structure from which it began. The calculation leaves out thermal and zero-point expansion."]}, "run_times": {"this_property": ["r²SCAN+rVV10 single point with band energies, 5 runs (70 atoms, 18 k-points): from 26 s (bands at 50 k-points) to 2.2 min (bands at 320 k-points) on 16 vCPUs, summing to 6.3 min.", "BoltzTraP2, band interpolation and Boltzmann transport (70 atoms, 7 bands, 581 irreducible k-points): 5 s on 4 vCPUs (Intel Xeon).", "Together these used 1.7 vCPU-hours."]}}